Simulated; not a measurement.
{"material": "amorphous SiO₂/largely crystalline HfO₂ with an oxide layer of 75% Li and 25% V", "family": "dipole layers between amorphous silica and largely crystalline hafnia", "design": {"dopant": "V", "codopant": "Li", "share": 75}, "added_cations_1e14_per_cm2": {"Li": 5.44, "V": 1.81}, "method": "Learned potentials made this structure. NEP89 quenched the two films, and PET-MAD relaxed them, and then, with every mass set to 25 u, melted the middle of the stack at 5000 K, held it at 3200 K for 4.5 ps, cooled it to 1400 K in 9 ps and then to 100 K, and relaxed it. r²SCAN at 500 eV (PAW, Γ point, dipole correction) then relaxed it for up to 12 steps, towards 0.12 eV/Å. Atoms tagged 0 stayed where the potentials put them, and those tagged 2 moved as one body. The undoped stacks' and crystalline oxides' values were calculated beforehand in the DFT code, with the same PAW files. A threshold shift is the vacuum step of a blank, which is the same stack with a layer of HfO₂, less this stack's.", "check_against_measurements": "This method missed its check: for six elements, differences between mean shifts were 0.32 V off, where 0.25 was allowed and predicting no change gives 0.44. That supports a large change's direction, and not its size. The other quantities are unchecked. No measured shift was compared for Li. No measured shift was compared for V.", "limits": "There is no silicon channel, gate metal or fixed charge, and the layer was put at the interface by hand. The potentials have no explicit long-range electrostatics. PET-MAD's energies favour large dipoles more than r²SCAN's do, so it probably exaggerates differences between layers. The slab's free faces can set its gap. The melt's height is fixed by an assumed volume for each oxide, which the added thickness mostly repeats.", "note": "This is one small glass. Its step scatters from glass to glass by 0.6 to 1.2 V, depending on the layer, so only the mean of many is a prediction. A state's shares are as the DFT code divides it among the atoms, and another division would give other shares.", "zero_of_the_shifts": "The blank only adds HfO₂ to HfO₂, which should shift nothing, yet its vacuum step lies 0.26 ± 0.05 V from that of the stack with no layer, for an unknown cause. So the zero of these shifts is unsure by about that much, and those from the blank were mostly more negative than the measured ones.", "threshold_shift_of_all_cells_V": {"mean": -0.813, "standard_error": 0.087, "cells": 126, "mean_from_the_stack_with_no_layer": -0.547}, "r2SCAN": {"vacuum_step_hafnia_less_silica_eV": -1.529, "slab_gap_eV": 2.605, "highest_filled_state_shares": {"O": 0.93, "Si": 0.04, "Hf": 0.0, "Li": 0.03, "V": 0.0}, "lowest_empty_state_shares": {"O": 0.28, "Si": 0.01, "Hf": 0.02, "Li": 0.01, "V": 0.68}, "threshold_shift_V": -0.857, "largest_force_left_eV_per_angstrom": 0.069, "dopants": {"Li": {"effective_coordination_number": 2.64, "oxygen_bond_angstrom": 1.892, "share_of_its_oxygens_on_Si": 0.75, "share_of_its_oxygens_on_Hf": 0.08}, "V": {"effective_coordination_number": 3.67, "oxygen_bond_angstrom": 1.698, "share_of_its_oxygens_on_Si": 0.25, "share_of_its_oxygens_on_Hf": 0.5}}, "Si_O_Si_bridges": 40, "oxygens_on_one_Si": 17, "O_O_bonds": 0}, "structure_from_the_learned_potentials": {"cell_angstrom": [10.5, 10.5, 28.0], "elements": "O Si Si Si O O O Si O O O Si Si O Si O Si Si Si O Si O O Si O O O Si Si O O O O O Si O O Si O O Si O O O O Si O O Si O O O O Si O Si O O O Si Si O O Si O O O O O O O O Hf O O Hf O O O O Hf O O Hf Hf O Hf O O O Hf O Hf O O O O O Hf O Hf O O O Hf O O Hf O O Hf Hf O O Hf O O O O Hf Hf O O O O Hf O Hf O O Hf O O O Hf O O O Hf O Hf O O Hf O O Li Li O Li Li O Li O O Li V O O V", "tags": "1110001111100100011011100101100111000101100000110010101100000111001000012121221112122112221111122121211122121111212222112211112222121122222211211111111111111111", "positions_angstrom": [[2.28, 6.476, 16.909], [4.51, 4.129, 11.287], [6.656, 7.014, 9.06], [1.159, 3.825, 5.875], [6.919, 7.622, 5.891], [6.469, 1.469, 6.112], [0.01, 4.244, 9.867], [10.208, 4.575, 11.431], [7.464, 0.05, 14.162], [0.955, 2.45, 14.696], [3.814, 0.319, 11.142], [8.874, 3.632, 6.201], [10.361, 4.846, 8.376], [3.628, 0.9, 13.841], [3.841, 4.795, 5.679], [1.033, 4.197, 7.462], [7.846, 0.888, 6.79], [8.184, 1.293, 9.823], [3.154, 9.684, 10.107], [4.77, 3.497, 5.28], [7.493, 4.345, 10.484], [9.801, 0.895, 9.971], [1.638, 1.338, 12.33], [8.081, 8.376, 6.775], [1.217, 0.791, 8.112], [7.33, 5.539, 9.416], [1.856, 8.238, 7.293], [6.184, 8.781, 17.903], [0.427, 0.003, 9.238], [8.982, 2.022, 6.494], [10.392, 9.069, 8.744], [6.145, 4.013, 11.339], [3.232, 8.18, 10.582], [0.705, 5.81, 11.883], [2.26, 1.358, 7.009], [3.602, 4.779, 7.278], [3.718, 9.927, 8.502], [9.017, 0.279, 14.694], [2.317, 4.683, 5.087], [7.367, 0.596, 10.973], [3.291, 1.34, 12.308], [7.567, 8.204, 8.334], [1.594, 2.268, 5.86], [10.159, 4.002, 5.249], [4.715, 6.122, 5.357], [6.066, 3.047, 6.163], [9.824, 6.56, 14.201], [6.158, 7.683, 10.38], [0.318, 7.854, 7.768], [0.245, 6.421, 8.542], [9.792, 0.856, 13.297], [8.157, 9.908, 6.234], [4.238, 6.259, 15.059], [4.162, 3.597, 8.221], [10.46, 3.296, 12.37], [3.781, 1.621, 15.32], [7.372, 3.883, 5.639], [3.384, 2.216, 7.822], [7.768, 0.681, 8.375], [3.17, 9.232, 7.126], [5.41, 7.195, 6.367], [4.004, 4.011, 9.745], [8.623, 4.88, 11.555], [0.479, 2.051, 13.243], [5.585, 6.609, 7.882], [2.811, 0.039, 6.233], [1.563, 10.124, 10.318], [9.612, 7.793, 6.647], [8.996, 4.578, 7.523], [4.389, 8.449, 6.435], [5.712, 3.369, 7.735], [10.398, 8.438, 12.343], [4.43, 10.429, 22.485], [2.363, 8.674, 19.247], [5.902, 10.43, 21.1], [0.544, 1.974, 16.662], [3.138, 8.686, 22.857], [8.422, 6.928, 20.905], [4.081, 5.547, 11.89], [7.025, 8.552, 19.323], [0.511, 5.222, 17.746], [8.426, 3.429, 20.907], [9.629, 8.499, 18.86], [4.43, 3.429, 22.487], [7.014, 5.182, 21.391], [4.924, 8.976, 15.15], [8.686, 7.619, 15.552], [5.897, 6.93, 21.098], [0.331, 1.679, 22.908], [0.331, 8.68, 22.91], [6.184, 1.428, 17.539], [10.377, 0.658, 18.011], [8.258, 3.609, 18.731], [3.845, 3.236, 15.109], [4.258, 4.869, 18.009], [3.177, 10.43, 20.899], [5.578, 8.678, 22.913], [1.976, 5.261, 19.272], [9.682, 3.429, 22.488], [2.642, 9.27, 16.82], [1.764, 5.184, 21.386], [2.008, 1.666, 19.198], [5.579, 9.101, 12.576], [7.034, 3.186, 17.263], [1.767, 1.681, 21.384], [0.646, 6.932, 21.095], [7.579, 1.64, 19.247], [7.017, 1.679, 21.393], [7.282, 7.668, 17.07], [9.546, 9.33, 15.2], [3.187, 7.968, 15.525], [8.442, 6.907, 18.774], [5.902, 3.43, 21.1], [9.712, 5.296, 19.198], [1.766, 8.682, 21.383], [0.651, 10.431, 21.094], [0.329, 5.181, 22.91], [5.576, 5.181, 22.913], [7.155, 7.723, 14.223], [3.145, 3.319, 18.861], [9.68, 6.93, 22.487], [8.428, 10.423, 20.907], [9.612, 6.466, 16.935], [1.927, 3.758, 17.122], [5.068, 10.045, 18.188], [3.091, 10.467, 18.376], [3.175, 3.432, 20.903], [9.685, 10.427, 22.486], [8.388, 5.182, 22.861], [8.391, 1.682, 22.862], [8.853, 10.279, 18.807], [3.135, 5.186, 22.857], [4.896, 7.649, 17.893], [7.178, 5.238, 19.251], [7.016, 8.68, 21.39], [3.17, 6.939, 20.901], [0.65, 3.432, 21.095], [3.138, 1.682, 22.856], [4.427, 6.931, 22.486], [5.579, 1.679, 22.913], [3.288, 6.958, 18.761], [9.257, 1.41, 15.767], [8.388, 8.679, 22.863], [3.556, 4.826, 16.193], [5.234, 1.182, 15.832], [7.324, 10.125, 17.389], [6.512, 9.454, 10.791], [2.577, 6.451, 10.91], [9.944, 3.495, 17.466], [7.632, 1.148, 12.614], [4.72, 7.471, 11.359], [2.636, 1.258, 16.485], [0.484, 10.192, 11.956], [1.895, 7.686, 14.01], [8.024, 2.932, 9.857], [5.028, 5.848, 13.472], [0.488, 7.152, 13.117], [4.522, 1.976, 18.537], [3.882, 2.826, 12.046], [6.221, 9.165, 14.052]]}, "structure_after_r2SCAN": {"cell_angstrom": [10.5, 10.5, 28.0], "elements": "O Si Si Si O O O Si O O O Si Si O Si O Si Si Si O Si O O Si O O O Si Si O O O O O Si O O Si O O Si O O O O Si O O Si O O O O Si O Si O O O Si Si O O Si O O O O O O O O Hf O O Hf O O O O Hf O O Hf Hf O Hf O O O Hf O Hf O O O O O Hf O Hf O O O Hf O O Hf O O Hf Hf O O Hf O O O O Hf Hf O O O O Hf O Hf O O Hf O O O Hf O O O Hf O Hf O O Hf O O Li Li O Li Li O Li O O Li V O O V", "tags": "1110001111100100011011100101100111000101100000110010101100000111001000012121221112122112221111122121211122121111212222112211112222121122222211211111111111111111", "positions_angstrom": [[2.582, 6.425, 16.889], [4.575, 4.121, 11.274], [6.668, 7.006, 9.054], [1.159, 3.825, 5.875], [6.919, 7.622, 5.891], [6.469, 1.469, 6.112], [0.042, 4.219, 9.851], [10.288, 4.569, 11.416], [7.675, 0.027, 14.184], [1.144, 2.472, 14.68], [3.891, 0.272, 11.126], [8.874, 3.632, 6.201], [10.361, 4.846, 8.376], [3.833, 0.854, 13.808], [3.841, 4.795, 5.679], [1.033, 4.197, 7.462], [7.846, 0.888, 6.79], [8.206, 1.288, 9.822], [3.182, 9.667, 10.099], [4.77, 3.497, 5.28], [7.561, 4.352, 10.473], [9.819, 0.881, 9.977], [1.784, 1.34, 12.334], [8.081, 8.376, 6.775], [1.217, 0.791, 8.112], [7.389, 5.553, 9.411], [1.856, 8.238, 7.293], [6.508, 8.702, 17.897], [0.446, -0.005, 9.24], [8.982, 2.022, 6.494], [10.392, 9.069, 8.744], [6.21, 4.046, 11.326], [3.259, 8.164, 10.579], [0.807, 5.805, 11.813], [2.26, 1.358, 7.009], [3.602, 4.779, 7.278], [3.718, 9.927, 8.502], [9.236, 0.239, 14.686], [2.317, 4.683, 5.087], [7.403, 0.604, 10.994], [3.428, 1.309, 12.296], [7.567, 8.204, 8.334], [1.594, 2.268, 5.86], [10.159, 4.002, 5.249], [4.715, 6.122, 5.357], [6.066, 3.047, 6.163], [10.039, 6.49, 14.159], [6.164, 7.662, 10.382], [0.318, 7.854, 7.768], [0.245, 6.421, 8.542], [9.972, 0.858, 13.295], [8.157, 9.908, 6.234], [4.48, 6.212, 15.012], [4.162, 3.597, 8.221], [10.586, 3.307, 12.368], [4.048, 1.56, 15.286], [7.372, 3.883, 5.639], [3.384, 2.216, 7.822], [7.768, 0.681, 8.375], [3.17, 9.232, 7.126], [5.41, 7.195, 6.367], [4.025, 4.017, 9.747], [8.7, 4.864, 11.551], [0.635, 2.07, 13.237], [5.585, 6.609, 7.882], [2.811, 0.039, 6.233], [1.594, 10.121, 10.312], [9.612, 7.793, 6.647], [8.996, 4.578, 7.523], [4.389, 8.449, 6.435], [5.712, 3.369, 7.735], [10.535, 8.435, 12.345], [4.807, 10.349, 22.468], [2.709, 8.6, 19.232], [6.279, 10.35, 21.084], [0.829, 1.928, 16.64], [3.514, 8.607, 22.841], [8.799, 6.848, 20.889], [4.127, 5.524, 11.896], [7.378, 8.496, 19.306], [0.83, 5.17, 17.727], [8.802, 3.349, 20.89], [9.964, 8.445, 18.832], [4.807, 3.35, 22.471], [7.391, 5.102, 21.375], [5.174, 8.881, 15.188], [8.963, 7.561, 15.533], [6.274, 6.851, 21.081], [0.708, 1.599, 22.892], [0.707, 8.601, 22.894], [6.501, 1.344, 17.489], [10.68, 0.629, 18.02], [8.582, 3.526, 18.699], [4.134, 3.174, 15.078], [4.571, 4.794, 17.956], [3.553, 10.35, 20.883], [5.955, 8.598, 22.896], [2.322, 5.176, 19.254], [10.059, 3.349, 22.472], [2.962, 9.199, 16.803], [2.14, 5.104, 21.369], [2.354, 1.592, 19.177], [5.761, 9.07, 12.614], [7.36, 3.106, 17.234], [2.144, 1.602, 21.368], [1.023, 6.853, 21.078], [7.891, 1.559, 19.216], [7.394, 1.6, 21.376], [7.588, 7.581, 17.059], [9.792, 9.28, 15.144], [3.389, 7.888, 15.476], [8.79, 6.846, 18.751], [6.279, 3.351, 21.084], [10.065, 5.246, 19.187], [2.143, 8.602, 21.367], [1.028, 10.351, 21.078], [0.705, 5.101, 22.894], [5.952, 5.101, 22.897], [7.425, 7.72, 14.216], [3.473, 3.244, 18.837], [10.057, 6.85, 22.471], [8.805, 10.344, 20.891], [9.943, 6.424, 16.908], [2.235, 3.69, 17.099], [5.397, 9.971, 18.17], [3.413, 10.391, 18.354], [3.551, 3.352, 20.887], [10.062, 10.348, 22.47], [8.765, 5.102, 22.845], [8.768, 1.602, 22.846], [9.168, 10.213, 18.785], [3.511, 5.106, 22.84], [5.242, 7.565, 17.952], [7.535, 5.16, 19.231], [7.392, 8.6, 21.374], [3.547, 6.859, 20.885], [1.026, 3.352, 21.079], [3.515, 1.603, 22.84], [4.804, 6.852, 22.469], [5.955, 1.6, 22.897], [3.616, 6.885, 18.753], [9.522, 1.328, 15.793], [8.765, 8.599, 22.847], [3.845, 4.762, 16.161], [5.503, 1.108, 15.795], [7.644, 10.042, 17.35], [6.617, 9.411, 10.821], [2.684, 6.4, 10.82], [10.248, 3.454, 17.439], [7.657, 1.155, 12.649], [4.751, 7.513, 11.412], [2.901, 1.199, 16.438], [0.544, 10.219, 11.949], [2.094, 7.64, 13.948], [8.06, 2.929, 9.845], [5.21, 5.766, 13.404], [0.662, 7.136, 13.066], [4.843, 1.904, 18.473], [4.016, 2.79, 12.027], [6.44, 9.124, 14.076]]}, "run_times": ["melt and quench of 2 cells with the learned potential PET-MAD, 64 runs (160 atoms): 2,052 to 5,844 s each on 4 vCPUs (AMD EPYC, Intel Xeon).", "r²SCAN relaxation, 127 runs (160 atoms): 99 to 671 s each on 16 vCPUs (AMD EPYC, Intel Xeon).", "HSE06 single point, 4 runs (160 atoms): 463 to 882 s each on 16 vCPUs (AMD EPYC, Intel Xeon)."]}